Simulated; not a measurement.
{"formula": "Li3Pb2USe6", "space_group": "C2/m", "property": "band gap", "method": {"name": "HSE06, without phonons or spin–orbit coupling", "program": "dft", "known_error": "We have no test on such magnets, and in our tests on four magnetic dioxides of actinides HSE06 missed the measured gap by 0.3 eV on average."}, "notes": ["Whether the gap is direct is judged in the zone of the magnetic cell, which is twice as large as the crystal's primitive cell and folds its bands.", "Spin–orbit coupling, which is left out, splits a partly filled f shell, and may change this gap markedly.", "The remaining notes are on the crystal's structure and ground state.", "A partly filled 5f shell has several states in r²SCAN, and a calculation can end in one that is up to 0.1 eV per atom above the lowest, with another gap and another ranking of the magnetic orders.", "The ground state's moments on uranium are the spins alone, without the orbital moments that spin–orbit coupling brings. The real moments on uranium, and their order, may be quite different, or they may vanish.", "r²SCAN puts the filled 5f levels of uranium too high and the empty ones too low, so the real gap may be much wider than r²SCAN's.", "r²SCAN+rVV10 can choose the wrong magnetic order, or give one to a crystal that really has none."], "caution": "The crystal's structure or ground state is in some doubt; see the notes after the results.", "structure": {"cell": {"a": 7.249, "b": 12.706, "c": 6.807, "beta": 110.42}, "sites": [["Li", "2a", 0, 0, 0], ["Li", "4g", 0, 0.3472, 0], ["Pb", "4h", 0, 0.1698, 0.5], ["U", "2d", 0, 0.5, 0.5], ["Se", "4i", 0.2728, 0, 0.7498], ["Se", "8j", 0.2376, 0.3483, 0.7629]], "relaxed_in": "r²SCAN+rVV10", "starting_structure": "a calculated one from the Alexandria database"}, "values": {"band_gap_eV": 1.55, "gap_type": "direct", "least_direct_gap_eV": 1.55, "band_gap_with_spin_orbit_eV": null}, "ground_state": {"method": "r²SCAN+rVV10", "program": "dft", "energy_above_hull_meV_per_atom": 8, "band_gap_eV": 1.05, "band_gap_with_spin_orbit_eV": 0.91, "magnetic_order": "antiferromagnetic"}, "notes_on_the_results": {"notes": ["HSE06 with spin–orbit coupling isn't set up here for magnets. The change that the coupling makes in r²SCAN+rVV10 would leave a gap of 1.42 eV, but what it does to this partly filled shell there needn't hold in HSE06.", "The remaining notes are on the crystal's structure and ground state.", "The ground state's band edges weren't searched for again with spin–orbit coupling, so its gap with that may be too wide."]}, "run_times": {"this_property": ["HSE06 single point with band energies, 2 runs (24 atoms, 12 k-points, bands at 8 k-points, spin-polarised): 17 to 19 min each on 16 vCPUs (AMD EPYC).", "PBEsol+U single point, 2 runs (24 atoms, 9 k-points, spin-polarised): 60 s to 2.2 min each on 4 vCPUs (Intel Xeon).", "PBEsol+U search for the lowest filling of the orbitals (24 atoms, 9 k-points, spin-polarised, light settings): 9.0 min on 4 vCPUs (Intel Xeon).", "Together these used 10 vCPU-hours."]}}